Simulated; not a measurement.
{"formula": "CsRbSiTeSeS", "space_group": "C2/m", "property": "effective masses", "method": {"name": "r²SCAN+rVV10 without spin–orbit coupling or phonons, as the bare bands' conductivity masses, averaged over each edge's carriers at 300 K", "program": "The DFT code and BoltzTraP2 26.3.1", "known_error": "In our tests against HSE06 with spin–orbit coupling, r²SCAN's mean masses were 8% off for the electrons of 12 semiconductors and 13% off for the holes of nine, which were mostly too light."}, "notes": ["A carrier's mass is the harmonic mean over directions.", "The distance to the next band is the least at one k-point, among the states within 0.1 eV of the edge.", "Spin–orbit coupling on its heavy atoms can change the masses markedly.", "Coordinates of k are in the reciprocal axes of the conventional cell.", "The remaining notes are on the crystal's structure and ground state.", "The gap in r²SCAN+rVV10 is typically 20 to 30% too narrow, by our tests."], "structure": {"cell": {"a": 14.245, "b": 7.263, "c": 10.451, "beta": 127.37}, "sites": [["Cs", "4i", 0.2294, 0, 0.8413], ["Rb", "4i", 0.4257, 0, 0.642], ["Si", "4i", 0.1109, 0, 0.1705], ["Te", "4i", 0.1033, 0, 0.3991], ["Se", "4i", 0.2903, 0, 0.2334], ["S", "4g", 0, 0.2232, 0]], "relaxed_in": "r²SCAN+rVV10", "starting_structure": "a calculated one from the Open Quantum Materials Database"}, "values": {"electron_mass_mₑ": 1.2, "electron_masses_by_direction_mₑ": {"at 11° from [101]": 0.87, "along b": 1.1, "at 11° from [10−1]": 2.2}, "electron_density_of_states_mass_mₑ": 1.3, "effective_density_of_conduction_states_at_300_K_per_cm3": 3.5e+19, "conduction_bottom_at": "zone-boundary point k = (1, 0, −0.5)", "distance_to_the_next_conduction_band_eV": 0.4, "hole_mass_mₑ": 1.4, "hole_masses_by_direction_mₑ": {"along b": 0.96, "at 13° from the normal to the ab plane": 1.3, "at 13° from a": 2.8}, "hole_density_of_states_mass_mₑ": 1.4, "effective_density_of_valence_states_at_300_K_per_cm3": 4e+19, "valence_top_at": "zone-boundary point k = (1, 0, 0)", "distance_to_the_next_valence_band_eV": 0.12}, "ground_state": {"method": "r²SCAN+rVV10", "program": "dft", "energy_above_hull_meV_per_atom": 4, "magnetic_order": "none"}, "run_times": {"this_property": ["r²SCAN+rVV10 single point with band energies, 5 runs (12 atoms, 24 k-points): from 7 s (bands at 44 k-points) to 27 s (bands at 320 k-points) on 16 vCPUs, summing to 93 s.", "BoltzTraP2, band interpolation and Boltzmann transport (12 atoms, 6 bands, 486 irreducible k-points): 6 s on 4 vCPUs (AMD EPYC).", "Together these used 25 vCPU-minutes."]}}